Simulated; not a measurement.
{"formula": "TlCaZrF7", "space_group": "Cmcm", "property": "orbital make-up of the electronic states", "method": {"name": "r²SCAN, with Löwdin's projections of the states", "program": "our DFT code", "known_error": "In our tests on 61 crystals, our DFT code and VASP agreed within 0.05 eV on a centre and 1 point on a share nine times in ten, but another choice of orbitals often changes a share by 10 to 60% of itself, and typically moves a centre by 0.1 eV, or by 0.3 for an early metal's d and 0.7 for a metal's p."}, "notes": ["Our DFT code projects the states on free atoms' orbitals, made orthogonal by Löwdin's method, and our own script averages over energy, so counts and shares are approximate.", "A shell's centre is the mean energy of the middle 80% of its filled states, over all its element's atoms, and its marks are the means around their 10% and 90% points. Its count includes its share of the bonds, so a formally empty shell has one too.", "What a shell has below the lowest energy that is counted, as in the 2s bands of N, O and F, is left out, so its count can be short.", "Energies are from the valence-band top, and states are counted down to −12 eV, or −17 for Tl 6s. A shell may have gaps between its marks, so its centre is a mean and needn't be a level. Weight in a distant band can pull a mark far out, and the centre too.", "The shares of the highest filled and the lowest empty state are means over any states that are degenerate with them. Those within 0.3 eV can differ, since a flatter band nearby can outweigh that state.", "The rest of the states lies in shells that aren't named, such as most elements' outer s, or in no orbital, as between the atoms. Most metals' empty p shells aren't projected on, so their neighbours' counts and shares take in part of that weight.", "The empty d shell of Ca is projected on for the shares, and not for the counts.", "The d shell of Ca is wide enough to take in part of the neighbours' states, so its weight in the filled states can be too high.", "These states are calculated without spin–orbit coupling, which would split Tl 6p.", "The remaining notes are on the crystal's structure and ground state.", "The gap of a halide in r²SCAN is typically 25 to 35% too narrow, by our tests.", "With spin–orbit coupling a gap in r²SCAN is usually too narrow, so it needn't be nearer the real one than the gap without."], "structure": {"cell": {"a": 6.894, "b": 11.119, "c": 8.531}, "sites": [["Tl", "4a", 0, 0, 0], ["Ca", "4c", 0, 0.3096, 0.25], ["Zr", "4c", 0, 0.6951, 0.25], ["F", "4c", 0, 0.5119, 0.25], ["F", "8f", 0, 0.295, 0.5133], ["F", "8g", 0.1758, 0.8504, 0.25], ["F", "8g", 0.2066, 0.1432, 0.25]], "relaxed_in": "r²SCAN", "starting_structure": "a calculated one from the Materials Project"}, "values": {"filled_shells": {"Tl 6s": {"electrons_per_atom": 1.9, "centre_eV": -1.24, "lower_mark_eV": -3.7, "upper_mark_eV": -0.1}, "Tl 6p": {"electrons_per_atom": 0.3, "centre_eV": -2.47, "lower_mark_eV": -3.6, "upper_mark_eV": -1.4}, "Zr 4d": {"electrons_per_atom": 1.5, "centre_eV": -3.43, "lower_mark_eV": -4.1, "upper_mark_eV": -2.6}, "F 2p": {"electrons_per_atom": 5.6, "centre_eV": -2.26, "lower_mark_eV": -3.6, "upper_mark_eV": -1.0}}, "shares_within_0.3_eV_of_the_valence_band_top_percent": {"Tl 6s": 53, "F 2p": 44, "Zr 4d": 1, "the rest": 1}, "shares_within_0.3_eV_of_the_conduction_band_bottom_percent": {"Tl 6p": 68, "Zr 4d": 15, "F 2p": 4, "Ca 3d": 1, "the rest": 13}, "shares_of_the_highest_filled_state_percent": {"Tl 6s": 59, "F 2p": 40, "Zr 4d": 1}, "shares_of_the_lowest_empty_state_percent": {"Tl 6p": 77, "F 2p": 3, "Zr 4d": 2, "Ca 3d": 2, "the rest": 17}}, "ground_state": {"method": "r²SCAN", "program": "our DFT code", "energy_above_hull_meV_per_atom": 2, "magnetic_order": "none"}, "run_times": {"this_property": ["Our DFT code, r²SCAN single point with density of states, 2 runs (20 atoms, 75 k-points, 700-point k-mesh for the density of states): 27 s each on 16 vCPUs (Intel Xeon).", "Of these, the runs added for the analysis of the shells (methods run: r²SCAN) used 7.2 vCPU-minutes.", "Of these, the runs added for the analysis of the band edges (methods run: r²SCAN) used 7.2 vCPU-minutes.", "A calculation may also rest on runs that weren't added for it."]}}